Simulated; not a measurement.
{"formula": "VI2·2H2O", "space_group": "P-1", "property": "Bader charges", "method": {"name": "r²SCAN+U+rVV10 (U = 1 eV on V), with Bader's analysis of the density", "program": "our DFT code", "known_error": "In our tests on over 100 crystals, our DFT code's and VASP's mean charges of an element differed by 0.01 e in the median, and by about 0.3 e at most, in perchlorates, where our DFT code's match a calculation with all the electrons."}, "notes": ["A Bader charge is not an oxidation state: in a salt it's usually smaller, and in an alloy it also counts how the atoms share the space.", "Our own script averages the atoms' charges, and gives any maximum of the density on a bond between two like atoms of a non-metal or metalloid to those atoms.", "The values leave out spin–orbit coupling.", "The remaining notes are on the crystal's structure and ground state.", "In our tests on oxides, the gap in r²SCAN with a U missed measured ones by 0.5 eV on average, and was about as often too wide as too narrow.", "r²SCAN+U+rVV10 can choose the wrong magnetic order, or give one to a crystal that really has none."], "caution": "The crystal's structure or ground state is in some doubt; see the notes after the results.", "values": {"mean_charges_e": {"V": 1.37, "O": -1.25, "H": 0.6, "I": -0.64}, "mean_basin_volumes_Å3": {"V": 12.3, "O": 17.5, "H": 2.6, "I": 47.1}}, "structure": {"cell": {"a": 4.129, "b": 5.853, "c": 6.612, "alpha": 99.36, "beta": 104.59, "gamma": 93.05}, "sites": [["V", "1a", 0, 0, 0], ["O", "2i", 0.0608, 0.7183, 0.1685], ["H", "2i", 0.1221, 0.4015, 0.8502], ["H", "2i", 0.1687, 0.7521, 0.3206], ["I", "2i", 0.3781, 0.7732, 0.7278]], "relaxed_in": "r²SCAN+U+rVV10 (U = 1 eV on V)", "starting_structure": "a calculated one from the Alexandria database"}, "ground_state": {"method": "r²SCAN+U+rVV10", "program": "our DFT code", "energy_above_hull_meV_per_atom": 0, "magnetic_order": "antiferromagnetic", "kind_of_order_is_decided_in_this_method": false}, "notes_on_the_results": {"notes": ["The remaining notes are on the crystal's structure and ground state.", "The crystal's relaxation began in space group C2/m with 9 atoms in the primitive cell, and didn't keep that symmetry.", "The magnetic order is undecided, since the lowest states are too close to rank with confidence.", "The pattern of the opposed spins is in doubt, since the order that was lowest in rougher runs seems to lack a change of structure by which the ground state gained. The gap depends on the order: in r²SCAN+U+rVV10 and on the same k-points, another state, with a net moment of 3.0 μB per formula unit, has a gap that is 0.11 eV narrower."]}, "run_times": {"this_property": ["Our DFT code, r²SCAN+U+rVV10 single point with Bader charges (18 atoms, 140 k-points, spin-polarised): 69 s on 16 vCPUs (Intel Xeon)."]}}